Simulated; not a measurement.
{"film": "Ru", "face": "Ru(0001)", "precursor": "RuF5", "co_reactants": ["Zn(C2H5)2"], "about": "A calculated cycle of thermal atomic layer deposition (ALD), in growth on one face of the film itself, so it says nothing of nucleation on another material. Its values are calculated, and use a measurement only where they say so. The precursor and the process may never have been tried, and volatility wasn't calculated. * marks an adsorbed species, (g) a gas and (s) a solid. Formulas show which atoms are joined, and no multiple bonds.", "caveat": "In rev-vdW-DF2's tests of this slab with Cl, CO and an adatom, a finer k-mesh than the energies' moved an energy of adsorption by up to 0.01 eV (0.5%), a wider cell (where the site was the same) by 0.01 eV (0.6%), and more held layers by 0.07 eV (3.3%), where the percentages are of those energies' mean size.", "series": ["Thermal ALD on Ru(0001) with Zn(C2H5)2, in which the metal's precursor changes", "Thermal ALD on Ru(0001) from RuF5, in which the co-reactant changes", "Thermal ALD from RuF5 and Zn(C2H5)2, in which the film or its face changes"], "conditions": "RuF5 at 10 Pa for 2 s, then Zn(C2H5)2 at 100 Pa for 10 s, each followed by 5 s in vacuum. Single RuF5 units are in equilibrium with larger molecules, which are taken to land as such units with no barrier. ", "method": {"slab": "The slab was cut from the crystal at rev-vdW-DF2's lattice (a = 2.711, c = 4.276 Å), and is 6.4 Å thick, with its lowest 50% of atoms held.", "dft": "Plane-wave PAW DFT in our DFT code. Each adsorbed fragment and each step was calculated alone on a slab about 11 to 14 Å wide. Learned potentials proposed poses and paths, and rev-vdW-DF2 gave the structures and the adsorbates' harmonic vibrations. r²SCAN+rVV10, optB88-vdW and RPBE are single points on those. optB88-vdW is close kin to rev-vdW-DF2, so their agreement shows little. RPBE has no dispersion, and can leave a molecule unbound on those structures, which acts as a false barrier to its landing, so its kinetics means little for bulky precursors.", "network": "The steps were listed by rule: the loss of each ligand, the scissions of small fragments, chosen transfers of H and of ligands, and the ways to volatile products. A step outside that list may be faster. A metal complex or silane that any of our cycles doses is taken only in the pose in which it lands, even where a step makes it on the face. Some have a form that is lower by 0.2 to about 2 eV, so such a step can be far too slow. No step here joins C* to C2*, which can matter. The co-reactant by itself runs on all this cycle's steps, which depend on the precursor's ligands, so its own deposit, and whether growth counts as self-limited, can differ greatly between cycles on one face.", "rates": "Harmonic transition-state theory, on the adsorbates' own modes less a saddle's lowest, with those under 50 cm⁻¹ raised to that, and ideal gases with their full entropy. There's no tunnelling, and equivalent paths count once. Diffusion and a molecule's landing in its adsorbed state are assumed to have no barrier. An atom joins or leaves a solid, with no barrier, as a bare adatom. On a flat face a lone one usually lies well above the solid, so the last ligand may leave more easily at a real step or island. A metal atom can also do so with one of the face's O, as at a kink, and in a further run with one halogen. Either can give etching, which may or may not be real. Where DFT's layers of a compound film's own elements, or of Al or Zn, gather into islands, atoms also pass straight between those and the solids, which can speed etching as well as growth, though a step's values are a lone adatom's. Other atoms first have to leave theirs.", "simulation": "Our own mean-field rate equations, with 15 sites a nm² and nothing fitted to measurements, ran from the clean face for up to 100 cycles. Residues can go on building up for thousands, so even a growth that isn't marked as still changing may later fall, or stop. By-products never return, one with a metal, Si or B but no C or H leaves no faster than its vapour pressure in that functional allows (where it isn't also a reactant, and the calculated solids and 100 Pa of O2 can make it up; RPBE's is often many powers of ten above the others', and can give false etching), and the face keeps its structure. In a cycle, residues stay on top and block the face, and a solid that their chemical potentials favour is only noted. The precursor was also run by itself, on the steps that all its cycles on this face share, and once more with its metal's carbides, nitrides, oxides and phosphides free to grow and one atomic layer of the film within reach. Any carbon of its own can also become graphite, with no barrier, in a third such run, and in no other. In those three its own O, and its N except on a nitride, are crowded as its other fragments are. No other solid has a surface of its own, so the model can miss the growth of an oxide that ends a real window. The cycles ended sooner only where they repeated exactly, or were very slow to integrate. Any others are marked as still changing if their deposit varied by over 5% plus 0.005 atoms a nm² in the last 30, unless they swing. A swing's mean can depend on the time steps. Bare foreign adatoms that are under 1e-20 a site name no solid, unless the face also holds islands of them, or bare carbon chains. A gas whose solids weren't calculated is assumed to have another halide's vapour pressure: RuF3 takes RhF3's and RuF4 takes RhF4's. In rev-vdW-DF2 at 300 °C, 37 pairs of one metal's like chlorides, bromides and iodides, of which at least one was under 100 Pa, differed by a mean 0.8 powers of ten (6% of the free energy of vaporisation), and Mo's and Rh's fluorides by up to 4.", "crowding": "A fragment's binding weakens as in DFT's layers of it, or of one with the same two or more atoms other than H, and steeply beyond the densest, which a small cell can make too sharp for a large ligand. Any other, and NH3, is raised by the layer's spreading pressure times its van der Waals footprint, and if it's volatile by at most its binding. Any attraction in DFT's layers is left out, unless single atoms gather into islands. A gas with a calculated vapour pressure counts as volatile above 1e-4 Pa, a sharp switch that can itself start or stop the growth. Only this cycle's own layers lend their curves, so another cycle on this face may crowd the same fragment differently. A molecule that may lie on top of the layer takes almost no room, so one that evaporates slowly can pile up past a layer. A metal complex's saddle is raised as its reactants are, and any other by the mean of its two sides. There are no hydrogen bonds between unlike species, so NH3 and H2O are hindered too much. In 5678 of our rev-vdW-DF2 calculations of a fragment or a saddle in a layer of another, made after this rule was chosen, the mean rise was 0.52 eV, and 0.80 eV by this rule, whose mean error was 0.50 eV (77% of the rises' mean size). 40% of those layers were of O, CO, Cl or F, and 75% on pure metals. A full layer can jam, since a step's products need their whole size in it, which can give a false lack of growth. Growth can be very sensitive to those sizes: making one residue 7% smaller cut one cycle's a hundredfold, and giving fragments that differ only in H their own sizes, in place of one, moved some onsets by over 200 K, in several functionals alike. The model also assumes that H crowds only H, that bare metal atoms crowd only each other, that a co-reactant's own O, N, halogen, Si, B, Al or Zn species crowd only each other (but for O beside a halide or oxide precursor), and that all the rest crowd each other. In DFT's layers those groups do crowd each other. The assumption stands in for a real layer's defects and for reactions on top of it, so the groups' amounts can add up to more than a real face holds. One further run has a single group."}, "checks_against_measurements": ["This model missed our pass mark against published processes (70% of each outcome right, and temperatures within 50 K, better than guessing their median and 75% in order). So did an earlier version, whose cases guided its changes. It ran at its own doses, on flat faces, and is fitted to no case, but wasn't built blind to any. Growth counted, self-limited or not, at any temperature that the paper tried, unless one foreign solid stayed favoured. The figures are rev-vdW-DF2's. Its new cases are too few for a pass. Of 6 processes that grew the metal, it grew it in 3, but all of those are just old cases with one more dose. In 6 that grew an oxide or a nitride, it grew no metal, but nothing else either. For 7 precursors, its temperatures of decomposition were a mean 219 K from the published ones (42% of the absolute temperature; +162 K with its sign), or 120 K (23%; +40 K) if their carbon can become graphite, against 85 K for guessing their median. Many of the published ones are only upper bounds, and one is disputed. On the old cases, which are no test of the changes, it grew the metal in 19 of the 24 that did (RPBE in 4, and rev-vdW-DF2 in 2 if every adsorbate crowds every other), and wrongly in 3 of the 11 that didn't. It was off by 78 K (16%; +58 K) in 18 lowest reported temperatures of growth, against 47 K for guessing, and by 267 K (50%; +255 K) in 8 of decomposition, or 126 K (24%; +37 K) with graphite, against 86 K. Temperatures outside 50 to 650 °C count as those ends, and without graphite 9 of the 15 precursors didn't decompose below 650 °C. Most of the processes that grew the metal burn the ligands of Ru, Rh or Ir, and none confirms the model's growth from a chloride, or of a silicide or an aluminide.", "Against the tabulated enthalpies of 26 whole reactions of 12 precursors (halides, carbonyls and RuO₄), for each molecule of precursor, the mean absolute error was 1.57 eV (47% of the mean size) in rev-vdW-DF2, 1.59 (47%) in r²SCAN+rVV10, 1.94 (57%) in optB88-vdW and 1.76 (52%) in RPBE. Every one was too far uphill in every method, so the methods' spread doesn't show this error. VASP repeated three of them in all but RPBE, and was a further 0.05 to 0.36 eV uphill (2% to 13% of the error). In rev-vdW-DF2, 93 differences between them of over 0.3 eV (5.1 on average) were 15% off, and 95% had the right sign. So rev-vdW-DF2 missed our pass mark (0.5 eV and 15%). For 3 that burn two precursors' ligands, the mean absolute error was 5.53 eV (8.9% of the mean size) in rev-vdW-DF2, 4.46 (7.1%) in r²SCAN+rVV10, 5.67 (9.1%) in optB88-vdW and 4.88 (7.8%) in RPBE. So rev-vdW-DF2 missed our pass mark (the same).", "Against 15 barriers of small molecules on Ru, Rh, Ir and NiAl, derived from measurements (three are those of functionals that match molecular beams, one of them RPBE), the mean absolute error was 0.41 eV (46% of the mean size) in rev-vdW-DF2, 0.50 (55%) in r²SCAN+rVV10, 0.35 (39%) in optB88-vdW and 0.16 (18%) in RPBE. On average rev-vdW-DF2 put the 7 from the gas 0.56 eV (77%) too low, the 5 splittings on the surface 0.29 eV (31%) too low and the 3 recombinations 0.28 eV (22%) too high. In rev-vdW-DF2, 29 differences between them of over 0.2 eV (0.87 on average) were 58% off, and 86% had the right sign. So rev-vdW-DF2 missed our pass mark (0.2 eV and 25%, with differences under 50% off and 85% right in sign). RPBE met it. Trends between faces are barely tested. No measured case had a halogen, a precursor or a large ligand, or was on Mo or a silicide.", "Against 9 binding energies of H, O and small molecules on Ru, Rh and Ir, derived from measurements, the mean absolute error was 0.33 eV (29% of the mean size) in rev-vdW-DF2, 0.49 (43%) in r²SCAN+rVV10, 0.33 (29%) in optB88-vdW and 0.29 (25%) in RPBE. In rev-vdW-DF2, all of them were too strong. RPBE's error is mostly that of NH₃ and two alkanes, which it binds too weakly or not at all. In rev-vdW-DF2, 7 differences between them of over 0.2 eV (0.61 on average) were 25% off, and 100% had the right sign. So rev-vdW-DF2 missed our pass mark (0.2 eV and 25%, with differences under 50% off and 85% right in sign). Trends between faces are barely tested. No measured case had a halogen, a precursor or a large ligand, or was on Mo or a compound."], "this_network": {"fragments": 36, "steps": {"with a saddle": 48, "with no saddle on their lowest proposed path": 1, "with an estimated top": 4, "dropped, since a fragment of theirs falls apart by itself": 3}, "layers": 9}, "how_steps_are_given": "All are for the bare face, and count from reactants that lie apart, so crowding changes them. A rate is the constant times each reactant's coverage, and a landing's is for one site at its dose's pressure. The lists of fastest steps rank only scissions, chosen transfers and desorption, and not additions or most other reverse steps, which may be faster.", "cycle": {"simulation": "rev-vdW-DF2's at 350 °C", "outcome": "self-limited growth, with solid C favoured", "its last cycle's balance for each Ru atom, to two figures, without traces but with side reactions, which an endless supply of gas can make huge": "6.2 [RuF5]2(g) + 450000 Zn(C2H5)2(g) + 42 RuF5(g) → Ru(s) + 54 RuF4(g) + 4.1 Zn(C2H5)F(g) + 24 ZnF2(g) + 450000 Zn(g) + 880000 C2H4(g) + 6100 C2H6(g) + 10000 C2H2(g) + 450000 H2(g) + 7.3 HF(g)", "doubt": "On a real face they may stay, or react in another way.", "route": "One closed route along that cycle's net flows, for one unit of Ru. Others run beside it, so its net reaction needn't be the balance.", "net": {"reaction": "5/2 Zn(C2H5)2(g) + RuF5(g) → Ru(s) + 5/2 ZnF2(g) + 5/2 C2H4(g) + 5/2 C2H6(g)", "electronic energy, and free energy at 200, 300 and 400 °C with each gas at 1 bar, in eV": {"rev-vdW-DF2": [-5.04, -7.49, -7.97, -8.43], "r²SCAN+rVV10": [-4.6, -7.04, -7.52, -7.99], "optB88-vdW": [-4.94, -7.39, -7.86, -8.33], "RPBE": [-5.06, -7.51, -7.99, -8.45]}, "by_other_methods": {"about": "Enthalpy at 298 K, partly from measurement. The gases and the solid's free atoms are in each method, in Gaussians, with rev-vdW-DF2's vibrations. It has no spin–orbit coupling, whose lowering of a heavy atom would put deposition further downhill. No rate or simulation uses it. Against the tabulated enthalpies of 12 reductions of gaseous halides and oxides by H₂, the mean absolute error was 0.46 eV (20% of the mean size) in ωB97M-V, 0.55 (23%) in ωB97M(2) and 0.35 (15%) in CCSD(T). So ωB97M-V missed our pass mark (0.5 eV and 15%). On the 26 reactions by which the slabs' methods were checked, the mean absolute error was 0.72 eV (21% of the mean size) in ωB97M-V, 0.85 (25%) in ωB97M(2) and 0.32 (9.4%) in CCSD(T). On the 3 that burn ligands, the mean absolute error was 1.68 eV (2.7% of the mean size) in ωB97M-V, 1.68 (2.7%) in ωB97M(2) and 0.32 (2.1%) in CCSD(T) (on the 1 that gave a value). No scored case had Rh or Ir.", "enthalpy_at_25_°C_eV": {"CCSD(T)": -6.68, "ωB97M-V": -6.78, "ωB97M(2)": -6.4}}}, "doses": [{"dose": "RuF5", "sum": "RuF5(g) + 5/2 Zn* → Ru(s) + 5/2 ZnF2(g)", "steps": [{"step": "RuF5(g) → RuF5*", "rev-vdW-DF2": [-4.43, 0.0, 1.9, 3.3, 3.7], "r²SCAN+rVV10": [-4.91, 0.0, 0.1, 2.0, 3.2], "optB88-vdW": [-4.51, 0.0, 1.5, 3.7], "RPBE": [-2.82, 0.0, 3.8, 3.7, 3.7]}, {"step": "RuF5* + Zn* → RuF4* + ZnF*", "note": "Its top is the highest of several saddles.", "rev-vdW-DF2": [-0.47, 0.11, 11.8, 12.0, 12.1], "r²SCAN+rVV10": [-0.5, 0.06, 12.3, 12.4, 12.5], "optB88-vdW": [-0.55, 0.06, 12.2, 12.4, 12.4], "RPBE": [-0.7, 0.03, 12.6, 12.6, 12.7], "bonds_at_the_saddle": "Ru–F 2.42 Å, F–Zn 2.21 Å", "log10_prefactor": 12.9}, {"step": "RuF4* → RuF3* + F*", "rev-vdW-DF2": [-0.51, 0.17, 10.8, 11.1, 11.4], "r²SCAN+rVV10": [-0.37, 0.31, 9.4, 9.9, 10.3], "optB88-vdW": [-0.41, 0.25, 10.0, 10.4, 10.8], "RPBE": [-0.64, 0.02, 12.4, 12.4, 12.5], "bonds_at_the_saddle": "Ru–F 2.14 Å", "log10_prefactor": 12.6}, {"step": "RuF3* → RuF2* + F*", "rev-vdW-DF2": [0.01, 0.43, 8.9, 9.7, 10.3], "r²SCAN+rVV10": [0.03, 0.49, 8.4, 9.3, 9.9], "optB88-vdW": [0.03, 0.44, 8.9, 9.7, 10.2], "RPBE": [-0.04, 0.34, 10.0, 10.6, 11.0], "bonds_at_the_saddle": "Ru–F 2.99 Å", "log10_prefactor": 13.6}, {"step": "RuF2* → RuF* + F*", "rev-vdW-DF2": [-0.41, 0.16, 11.4, 11.7, 11.9], "r²SCAN+rVV10": [-0.42, 0.18, 11.1, 11.5, 11.7], "optB88-vdW": [-0.41, 0.15, 11.5, 11.7, 11.9], "RPBE": [-0.38, 0.15, 11.5, 11.8, 12.0], "bonds_at_the_saddle": "Ru–F 2.54 Å", "log10_prefactor": 13.1}, {"step": "RuF* → Ru* + F*", "rev-vdW-DF2": [0.7, 1.0, 4.5], "r²SCAN+rVV10": [0.65, 1.5, 3.4, 4.8], "optB88-vdW": [0.68, 1.09, 1.3, 3.3, 4.7], "RPBE": [0.92, 1.28, -0.8, 1.6, 3.2], "bonds_at_the_saddle": "Ru–F 2.66 Å", "log10_prefactor": 12.9}, {"step": "Zn* + F* → ZnF*", "times": "3/2", "rev-vdW-DF2": [-0.11, 0.23, 10.4, 10.8, 11.1], "r²SCAN+rVV10": [-0.11, 0.28, 9.8, 10.3, 10.7], "optB88-vdW": [-0.12, 0.21, 10.6, 11.0, 11.3], "RPBE": [-0.46, 0.2, 10.7, 11.1, 11.3], "bonds_at_the_saddle": "Zn–F 2.58 Å", "log10_prefactor": 12.8}, {"step": "ZnF* + F* → ZnF2*", "times": "5/2", "note": "Its lowest proposed path had no saddle. Any further barrier is the height of a pose on that path over the lowest one.", "rev-vdW-DF2": [0.03, 0.26, 10.2, 10.8, 11.2], "r²SCAN+rVV10": [-0.11, 0.26, 10.2, 10.7, 11.2], "optB88-vdW": [0.0, 0.23, 10.5, 11.0, 11.4], "RPBE": [0.24, 0.24, 9.3, 9.8, 10.2], "log10_prefactor": 13.1}, {"step": "ZnF2* → ZnF2(g)", "times": "5/2", "rev-vdW-DF2": [1.83, 1.83, -3.3, -0.1, 2.2], "r²SCAN+rVV10": [2.29, 2.29, -8.3, -4.1, -1.3], "optB88-vdW": [1.88, 1.88, -3.9, -0.5, 1.8], "RPBE": [0.94, 0.94, 6.1, 7.7, 8.8], "log10_prefactor": 16.0}, {"step": "Ru* → Ru(s)", "reaction_energy_eV": {"rev-vdW-DF2": -1.34, "r²SCAN+rVV10": -1.37, "optB88-vdW": -1.26, "RPBE": -1.24}}]}, {"dose": "Zn(C2H5)2", "sum": "5/2 Zn(C2H5)2(g) → 5/2 Zn* + 5/2 C2H4(g) + 5/2 C2H6(g)", "steps": [{"step": "Zn(C2H5)2(g) → Zn(C2H5)* + C2H5*", "times": "5/2", "note": "No minimum was found for Zn(C2H5)2*, whose pieces stand for it.", "rev-vdW-DF2": [-2.38, 0.0, 4.9, 4.8, 4.8], "r²SCAN+rVV10": [-2.72, 0.0, 4.9, 4.8, 4.8], "optB88-vdW": [-2.3, 0.0, 4.9, 4.8, 4.8], "RPBE": [0.0, 4.9, 4.8, 4.8]}, {"step": "C2H5* → C2H4* + H*", "times": "5/2", "rev-vdW-DF2": [-0.46, 0.22, 11.5, 11.7, 11.9], "r²SCAN+rVV10": [-0.55, 0.18, 12.0, 12.1, 12.2], "optB88-vdW": [-0.34, 0.33, 10.4, 10.8, 11.1], "RPBE": [-0.21, 0.41, 9.6, 10.1, 10.5], "bonds_at_the_saddle": "C–H 1.49 Å", "log10_prefactor": 13.7}, {"step": "Zn(C2H5)* + H* → Zn* + C2H6*", "times": "5/2", "rev-vdW-DF2": [-0.11, 1.32, -0.8, 1.6, 3.2], "r²SCAN+rVV10": [-0.02, 1.35, -1.1, 1.3, 3.0], "optB88-vdW": [-0.17, 1.35, -1.1, 1.3, 3.0], "RPBE": [0.08, 1.58, -3.7, -0.8, 1.2], "bonds_at_the_saddle": "Zn–C 2.20 Å, C–H 1.63 Å", "log10_prefactor": 13.1}, {"step": "C2H4* → C2H4(g)", "times": "5/2", "rev-vdW-DF2": [1.45, 1.45, 1.4, 4.1, 6.0], "r²SCAN+rVV10": [1.72, 1.72, -1.5, 1.7, 3.9], "optB88-vdW": [1.28, 1.28, 3.3, 5.6, 7.3], "RPBE": [0.53, 0.53, 11.2, 12.2, 12.9], "log10_prefactor": 16.9}, {"step": "C2H6* → C2H6(g)", "times": "5/2", "rev-vdW-DF2": [0.27, 0.27, 11.6, 12.0, 12.2], "r²SCAN+rVV10": [0.38, 0.38, 10.5, 11.0, 11.4], "optB88-vdW": [0.32, 0.32, 11.1, 11.5, 11.8], "RPBE": [-0.26, 0.0, 13.0, 13.1, 13.1], "log10_prefactor": 14.3}]}]}, "competing_reactions": {"fastest_steps_of_each_reactant_and_ligand": {"RuF5*": [{"step": "RuF5* + Zn(C2H5)* → RuF4* + Zn(C2H5)F*", "note": "In DFT further bonds parted beyond its top.", "rev-vdW-DF2": [-0.3, 0.08, 12.0, 12.1, 12.2], "r²SCAN+rVV10": [-0.39, 0.06, 12.3, 12.3, 12.3], "optB88-vdW": [-0.39, 0.04, 12.4, 12.4, 12.5], "RPBE": [-0.04, 0.35, 9.1, 9.7, 10.1], "bonds_at_the_saddle": "Ru–F 2.52 Å, Zn–F 2.10 Å", "log10_prefactor": 12.8}, {"step": "RuF5* + Zn* → RuF4* + ZnF*", "values": "as above"}, {"step": "RuF5* → RuF4* + F*", "rev-vdW-DF2": [-0.36, 0.29, 10.3, 10.8, 11.2], "r²SCAN+rVV10": [-0.39, 0.39, 9.1, 9.9, 10.4], "optB88-vdW": [-0.43, 0.28, 10.4, 10.9, 11.2], "RPBE": [-0.24, 0.26, 10.6, 11.0, 11.4], "bonds_at_the_saddle": "Ru–F 2.68 Å", "log10_prefactor": 13.3}, {"step": "RuF5* → RuF5(g)", "rev-vdW-DF2": [4.43, 4.43, -28.2, -20.2, -14.5], "r²SCAN+rVV10": [4.91, 4.91, -33.4, -24.4, -18.1], "optB88-vdW": [4.51, 4.51, -29.1, -20.9, -15.2], "RPBE": [2.82, 2.82, -11.1, -6.0, -2.5], "log10_prefactor": 18.8}], "C2H5*": [{"step": "C2H5* → CH3CH* + H*", "rev-vdW-DF2": [-0.45, 0.23, 11.6, 11.9, 12.1], "r²SCAN+rVV10": [-0.49, 0.23, 11.7, 11.9, 12.1], "optB88-vdW": [-0.38, 0.29, 11.0, 11.4, 11.6], "RPBE": [-0.38, 0.28, 11.1, 11.5, 11.7], "bonds_at_the_saddle": "C–H 1.54 Å", "log10_prefactor": 13.9}, {"step": "C2H5* → C2H4* + H*", "values": "as above"}, {"step": "C2H5* → CH2* + CH3*", "rev-vdW-DF2": [-0.36, 0.95, 4.2, 5.9, 7.0], "r²SCAN+rVV10": [-0.47, 0.98, 3.9, 5.6, 6.8], "optB88-vdW": [-0.24, 0.99, 3.8, 5.5, 6.7], "RPBE": [-0.11, 1.09, 2.8, 4.6, 6.0], "bonds_at_the_saddle": "C–C 2.01 Å", "log10_prefactor": 14.2}]}, "the_precursor_alone": {"gases_given_off_less_taken_up_per_nm2": {"RuF5(g)": -12, "RuF4(g)": 12, "[RuF5]2(g)": -0.2}, "left_on_each_nm2": {"F*": 15}, "doubt": "On a real face they may stay, or react in another way.", "one_of_its_routes": "RuF5(g) → RuF4(g) + F*", "steps": [{"step": "RuF5(g) → RuF5*", "values": "as above"}, {"step": "RuF5* → RuF4* + F*", "values": "as above"}, {"step": "RuF4* → RuF4(g)", "rev-vdW-DF2": [4.07, 4.07, -24.4, -17.0, -11.8], "r²SCAN+rVV10": [4.28, 4.28, -26.6, -18.8, -13.4], "optB88-vdW": [4.19, 4.19, -25.6, -18.0, -12.7], "RPBE": [2.42, 2.42, -6.8, -2.5, 0.6], "log10_prefactor": 18.8}]}, "by_thermodynamics": {"RuF5": "none", "Zn(C2H5)2": {"reaction": "1/3 Ru(s) + Zn(C2H5)2(g) → 1/3 RuZn3(s) + 3/2 C(s) + 5/2 CH4(g)", "electronic energy, and free energy at 200, 300 and 400 °C with each gas at 1 bar, in eV": {"rev-vdW-DF2": [-2.44, -3.19, -3.33, -3.46], "r²SCAN+rVV10": [-2.72, -3.47, -3.61, -3.74], "optB88-vdW": [-2.44, -3.19, -3.33, -3.46], "RPBE": [-2.0, -2.76, -2.9, -3.03]}}}}, "simulated_growth": {"about": "Simulated every 25 °C. Growth is the metal's atoms a nm² in the last cycle, and counts from 0.15. That deposit may then still be changing, by tenfold or more. What one reactant deposits otherwise is named at about that share, and etching is a net loss of the metal. Such rates assume an endless supply of gas. Self-limited growth needn't be saturated, since the cycle may clear the residues that stop a reactant by itself. A window is where growth is self-limited, the metal's share of the deposit is within 9 at.% of the film's, the precursor doesn't go on depositing with its residues, and no foreign solid is named. One is named only if it's favoured at the end of every dose (in unlimited growth, of the precursor's), among the elements and the incomplete set of compounds, nearly all binary, that were calculated. The face also has to hold over one atom a nm² of each of its foreign elements, even if only in whole ligands, so a solid may be favoured within a window too. Of several, the one that gains most for each of its atoms is named, though another may be more stable. Where the cycles swing, and no solid passes that test in all of them, one that passes it in over half of them is named. Wherever growth passed those tests as self-limited, up to five cycles were also run with the precursor's dose 100 times as long, and likewise with that of any co-reactant with Al or Zn. The precursor's part of a deposit is its metal, and that co-reactant's is all the rest. Unless that part was then under 4.5 atoms a nm², or under 7.5 times the usual growth, whole runs followed with the dose 10 and 100 times as long, and one that swings gives its mean. A rise from one length to the next is steep if each usual dose's length adds over 0.15 atoms a nm², and over a quarter of the usual growth. Growth doesn't count as self-limited where that part passes 45 atoms a nm² (80 for the precursor on a metal, with a co-reactant of Si or B, or with one of Al or Zn where the precursor alone deposits under 0.15) with or after a steep rise, even if it then levels off. Where the hundredfold dose gave under 45, but over 13.5 and over 22.5 times the usual growth, a dose 1,000 times as long was run too, which counts only if its own rise is steep. All those runs start from the clean face, which a longer dose can poison sooner, so a rise can be missed. All four functionals put every checked deposition from a halide, a carbonyl or RuO4 too far uphill, by about half of its enthalpy's mean size, so a lack of growth, or etching, may be false even where they agree.", "doubt": "That rate is an upper bound, and the pressure can be several powers of ten off, so any etching, onset or end of growth there is unsure. Growth counts as self-limited at 100 to 175 °C in optB88-vdW, but may not be saturated, since at up to 100 K less the deposit rises steeply with a longer dose. At 275 °C in rev-vdW-DF2; 275 to 325 °C in optB88-vdW the cycles don't settle, but swing, and their mean is given. Such swings need the model's uniform layer, and may not be real.", "rev-vdW-DF2": {"°C": [100, 150, 250], "Ru in a cycle": [0], "Zn in a cycle": [0, 0, 0, 0, 0, 0], "Ru from the precursor alone": [0, 0, 0, 0, 0, 0, 0], "where_the_layer_swings_from_cycle_to_cycle_so_that_the_last_ones'_mean_is_given": "275 °C", "at_50_°C_where_the_cycles_give_no_growth": {"most_limiting_step": "RuF* → Ru* + F*, in the dose and purge of Zn(C2H5)2. Made ten times faster both ways, it raises the growth a few cycles later from 0.0043 to 0.042, the most of 2 tried that pile up no residue. It makes a bare adatom, which real growth may not need."}}, "r²SCAN+rVV10": {"°C": [100, 150, 250], "Ru in a cycle": [0, 0, 0, 0], "Zn in a cycle": [0, 0, 0], "Ru from the precursor alone": [0, 0, 0, 0, 0, 0], "atoms from Zn(C2H5)2 alone, in one dose after a long exposure of the clean face": [310, 320, 4200, 7100, 38000, 120000], "still_changing_in_the_last_cycle": "100 °C", "where_the_layer_swings_from_cycle_to_cycle_so_that_the_last_ones'_mean_is_given": "450 and 525 °C", "at_50_°C_where_the_cycles_give_no_growth": {"most_limiting_step": "RuF* → Ru* + F*, in the dose and purge of Zn(C2H5)2. Made ten times faster both ways, it raises the growth a few cycles later from 0.017 to 0.16, the most of 16 tried that pile up no residue. It makes a bare adatom, which real growth may not need."}}, "optB88-vdW": {"°C": [100, 150, 250], "Ru in a cycle": [3.5, 2.7, 0, 0.036, 0], "Ru from the precursor alone": [0, 0, 0, 0, 0, 0, 0], "atoms a nm² in a cycle with longer doses of Zn(C2H5)2": {"75 °C, where a longer dose's amounts are still changing": {"times as long": [1, 100], "Ru": [0.36, 0.36], "Zn": [0, 66, 0]}}, "still_changing_in_the_last_cycle": "75 °C", "where_the_layer_swings_from_cycle_to_cycle_so_that_the_last_ones'_mean_is_given": "275 to 325 °C"}, "RPBE": {"outcomes": {"50 to 425 °C": "no growth of Ru", "525 to 650 °C": "etching, with solid C favoured"}, "°C": [100, 150, 250], "Ru in a cycle": [0, 0, 0, 0, 0, 0, 0], "Ru from the precursor alone": [0, 0, 0, 0, 0, 0, 0]}, "rev-vdW-DF2, if every adsorbate crowds every other": {"50 to 600 °C": "no growth of Ru", "625 °C": "etching"}, "rev-vdW-DF2, if a metal atom can join or leave the film with one halogen, as at a kink": {"50 °C": "the cycles deposit an excess of the co-reactant's metal, off the film's composition, with solid C favoured; the co-reactant by itself, from the clean face, goes on depositing its own metal", "75 °C": "the cycles deposit an excess of the co-reactant's metal, off the film's composition, with solid C favoured", "100 to 200 °C": "self-limited growth, with solid C favoured", "225 to 275 °C": "no growth of Ru, with solid C favoured", "300 to 425 °C": "self-limited growth, with solid C favoured", "450 to 650 °C": "etching, with solid C favoured"}}, "one_simulated_cycle": {"about": "Only the largest amounts are given.", "doses": [{"dose": "RuF5", "gases_given_off_less_taken_up": {"RuF4(g)": 23, "RuF5(g)": -18, "[RuF5]2(g)": -2.6, "HF(g)": 1.8, "C2H2(g)": 0.19}, "left_after_its_purge": {"C2*": 6.2, "F*": 3.0}}, {"dose": "Zn(C2H5)2", "gases_given_off_less_taken_up": {"C2H4(g)": 370000, "H2(g)": 190000, "Zn(C2H5)2(g)": -190000, "Zn(g)": 190000, "C2H2(g)": 4300, "C2H6(g)": 2600, "Zn(C2H5)F(g)": 1.7}, "left_after_its_purge": {"C2*": 4.7, "CHC*": 1.2, "CH*": 0.96}}]}, "simulated_window_up_to_400_°C": {"rev-vdW-DF2": "none", "r²SCAN+rVV10": "none", "optB88-vdW": "none", "RPBE": "none", "agreement": "No functional has one.", "rev-vdW-DF2, if every adsorbate crowds every other": "none", "rev-vdW-DF2, if a metal atom can join or leave the film with one halogen, as at a kink": "none", "self-limited growth, without the window's other conditions": {"rev-vdW-DF2": "125 and 325 to 375 °C", "r²SCAN+rVV10": "none", "optB88-vdW": "100 to 200 and 350 °C", "RPBE": "none"}}}